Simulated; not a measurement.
{"reaction": "[W(OEt)5]2 → 2 W(OEt)5", "what": "Splitting the dimer of pentaethoxotungsten, in the gas", "ligands": {"OEt": "ethoxo"}, "about": "Each species is calculated as one uncharged molecule in vacuum, in its lowest form found, whatever its form in a real solid, liquid or vapour. Molecules are chosen to fill series, and some have never been made.", "series": ["Splitting the dimer of M(OEt)5, in the gas", "Splitting the dimer of WZ5, in the gas"], "method": {"program": "The DFT code, in Gaussian basis sets, with all electrons and scalar relativity (X2C).", "structures": "Shapes, conformers and spins were searched with the learned potential OrbMol-v2. The lowest few of each spin were then relaxed in PBE0-D3(BJ), which also gave the harmonic vibrations. That used x2c-TZVPPall on C and H, and the energies' basis on other atoms.", "energies": "Single points on those structures, each with a search for lower electronic states, in x2c-TZVPPall (quadruple zeta from K on) with added diffuse functions, and with no counterpoise correction. Open shells are unrestricted, and so is a singlet where that lowers it. Each species has the spin that is lowest in ωB97M-V, which is the main method. ωB97M(2) is a double hybrid. Its second-order term can fail badly for a partly filled d shell, above all in the first row.", "thermal_terms": "An ideal gas at 1 bar, of rigid rotors with PBE0-D3(BJ)'s unscaled harmonic vibrations. The entropy of modes under about 100 cm⁻¹ is damped by Grimme's formula. Only one conformer counts, so entropies and free energies of floppy molecules are rough. All the methods share these terms, and the spin–orbit shift.", "charges_and_bond_orders": "Intrinsic charges and spin populations come from the DFT code's own form of intrinsic atomic orbitals, and bond orders are Wiberg–Mayer indices in similar orbitals.", "spin_orbit_coupling": "Its shift is that of self-consistent two-component PBE0, in a triple-zeta basis with spin–orbit core potentials on heavy atoms. A light degenerate radical has its first-order lowering instead, and a free F, Cl or Br atom has its hydride's shift plus that lowering (an atom's from the DFT code's built-in PBE atom)."}, "check_against_measurements": "This reaction counts as unchecked, as the check had too few cases like it. On 20 measured enthalpies of splitting dimers (halides of Li, Na, K, Al, Ga, In, Sn and Fe, and Al2Me6), ωB97M-V is off by a mean of 5 kJ/mol (3.1%), and passes the marks that were set beforehand.", "check_of_the_search": "Of 139 random reactions that were searched again, with 2.5 times the effort and other random starts, 0 of 263 species and 2 of 32 saddles came out over 4 kJ/mol lower. The largest fall in a barrier was 41 kJ/mol (13%). The reaction enthalpies moved by a mean of 0.1 kJ/mol (0.04%). That leaves out 1 whose repeat hadn't ended.", "doubts": ["Some of these results are doubtful; see the notes after them."], "products_less_reactants": {"enthalpy_at_298_K_kJ_per_mol": {"ωB97M-V": 168.9, "PBE0-D3(BJ)": 139.1, "r²SCAN-D4": 153.0, "ωB97M(2)": 170.5}, "agreement": "The 4 values agree on its sign. They span 31 kJ/mol, or 19% of ωB97M-V's.", "its_parts_kJ_per_mol": {"ωB97M-V electronic energy": 175.1, "spin–orbit shift": -0.6, "PBE0-D3(BJ) zero-point energy": -5.7, "heating to 298 K": 0.1}, "PBE0-D3(BJ)_entropy_at_298_K_J_per_mol_K": 250, "ωB97M-V_Gibbs_energy_at_1_bar_kJ_per_mol": {"298 K": 94, "500 K": 45, "700 K": -3}, "D3(BJ)_dispersion's_part_of_PBE0's_value_kJ_per_mol": 57.1}, "ceilings_on_the_rate": {"method": "A rough ceiling, as no path was searched: the equilibrium constant, times the rate at which the two products would rejoin if every collision of hard spheres 5 Å across did so, and at most kT/h. A barrier to rejoining, a change of spin or the need to line up makes the real rate lower, perhaps by powers of ten. It's the forward rate alone, in the high-pressure limit, so a small molecule at a reactor's pressure can be far slower, and a surface far faster. The rates aren't checked against measurements, and an error of 10 kJ/mol changes one 8-fold at 300 °C. The methods share their entropies, whose error can be tenfold too, and isn't in the spread.", "200 °C": {"log10_of_the_rate_per_s": {"ωB97M-V": 3.5, "PBE0-D3(BJ)": 6.7, "r²SCAN-D4": 5.2, "ωB97M(2)": 3.3}, "spread_across_methods_in_powers_of_ten": 3.5, "in_ωB97M-V": {"set_by": "the products' parting", "ΔH_kJ_per_mol": 166, "log10_of_the_prefactor_of_exp(−ΔH/RT)_per_s": 21.8}}, "300 °C": {"log10_of_the_rate_per_s": {"ωB97M-V": 6.6, "PBE0-D3(BJ)": 9.3, "r²SCAN-D4": 8.1, "ωB97M(2)": 6.5}, "spread_across_methods_in_powers_of_ten": 2.9, "in_ωB97M-V": {"set_by": "the products' parting", "ΔH_kJ_per_mol": 165, "log10_of_the_prefactor_of_exp(−ΔH/RT)_per_s": 21.6}}, "400 °C": {"log10_of_the_rate_per_s": {"ωB97M-V": 8.8, "PBE0-D3(BJ)": 11.1, "r²SCAN-D4": 10.0, "ωB97M(2)": 8.7}, "spread_across_methods_in_powers_of_ten": 2.4, "in_ωB97M-V": {"set_by": "the products' parting", "ΔH_kJ_per_mol": 163, "log10_of_the_prefactor_of_exp(−ΔH/RT)_per_s": 21.5}}}, "species": [{"species": "[W(OEt)5]2", "name": "pentaethoxotungsten dimer", "formula": "C20H50O10W2", "spin": "triplet", "⟨S²⟩_in_ωB97M-V": 2.005, "spins_tried": ["singlet", "triplet"], "electronic_energies_of_other_low_spins_over_this_one_kJ_per_mol": {"singlet": {"ωB97M-V": 20.3, "PBE0-D3(BJ)": -21.5, "r²SCAN-D4": -41.3, "ωB97M(2)": -33.2}}, "starts_relaxed": {"by the learned potential": 142, "by DFT, until clearly higher": 5}, "in_PBE0-D3(BJ)": {"bonds_to_the_centre": [{"ligand": "OEt", "count": 4, "distances_Å": {"W–O": 1.901}, "bond_order": 0.89, "relaxed_force_constant_N_per_m": 357, "ligand's_intrinsic_charge_e": -0.36}, {"ligand": "OEt", "count": 2, "binds": "bridging", "distances_Å": {"W–O": [2.081, 2.111]}, "sum_of_those_bonds'_orders": 0.87, "ligand's_intrinsic_charge_e": -0.38}, {"ligand": "OEt", "count": 2, "distances_Å": {"W–O": 1.884}, "bond_order": 0.91, "relaxed_force_constant_N_per_m": 315, "ligand's_intrinsic_charge_e": -0.33}, {"ligand": "OEt", "count": 2, "distances_Å": {"W–O": 1.922}, "bond_order": 0.84, "relaxed_force_constant_N_per_m": 302, "ligand's_intrinsic_charge_e": -0.39}], "angles_degrees": {"O–W–O": [75, 86, 88, 89, 90, 91, 93, 98, 168, 173]}, "distance_between_the_centres_Å": 3.328, "bond_order_between_the_centres": 0.0, "centre's_charge_e": {"intrinsic": 1.81, "Bader": 2.88}, "centre's_intrinsic_spin_population": 0.9, "dipole_moment_D": 0.05, "highest_filled_level_eV": -4.64, "orbital_gap_eV": 3.29, "zero_point_energy_kJ_per_mol": 1857.4, "entropy_at_298_K_J_per_mol_K": 1109, "strongest_harmonic_infrared_bands_[cm⁻¹,km/mol]": [[607, 347], [1097, 442], [1129, 339], [1153, 807], [3128, 374]], "atoms_Å": "W 0.000 0.000 0.000; C 1.490 -2.594 2.566; C 0.505 -1.446 2.564; O -0.149 -1.359 1.320; H 2.251 -2.439 1.801; H 0.980 -3.538 2.366; H 1.984 -2.669 3.537; H -0.255 -1.597 3.339; H 1.025 -0.508 2.788; C 0.495 -3.691 -1.142; C -0.544 -2.668 -1.530; O 0.015 -1.358 -1.577; H 0.031 -4.677 -1.060; H 0.940 -3.439 -0.180; H 1.283 -3.745 -1.893; H -0.949 -2.900 -2.516; H -1.366 -2.662 -0.809; C -4.115 0.992 -0.293; C -2.683 1.311 -0.653; O -1.842 0.249 -0.308; H -4.214 0.815 0.779; H -4.455 0.098 -0.819; H -4.769 1.822 -0.569; H -2.352 2.218 -0.133; H -2.582 1.497 -1.727; C 0.002 2.437 3.382; C -0.807 1.718 2.326; O -0.033 1.525 1.168; H -0.603 2.620 4.272; H 0.871 1.842 3.672; H 0.358 3.396 3.002; H -1.692 2.312 2.069; H -1.172 0.758 2.711; C 4.166 0.087 0.825; C 2.984 0.766 0.169; O 1.888 -0.094 0.126; H 3.924 -0.203 1.848; H 4.450 -0.810 0.273; H 5.025 0.761 0.851; H 2.708 1.671 0.727; H 3.240 1.071 -0.852; W 0.320 -0.188 -3.308; C -1.059 2.442 -5.966; C -0.163 1.226 -5.891; O 0.472 1.161 -4.636; H -1.844 2.380 -5.211; H -0.484 3.354 -5.798; H -1.529 2.508 -6.950; H 0.613 1.276 -6.664; H -0.752 0.319 -6.069; C -0.130 3.502 -2.222; C 0.882 2.475 -1.776; O 0.306 1.172 -1.730; H 0.347 4.482 -2.294; H -0.534 3.242 -3.199; H -0.950 3.573 -1.507; H 1.250 2.718 -0.778; H 1.732 2.449 -2.463; C 4.455 -1.115 -2.969; C 3.020 -1.471 -2.661; O 2.166 -0.421 -3.006; H 4.583 -0.909 -4.034; H 4.761 -0.228 -2.412; H 5.117 -1.939 -2.695; H 2.724 -2.372 -3.213; H 2.892 -1.687 -1.595; C 1.333 -3.459 -5.794; C 1.181 -1.973 -5.566; O 0.369 -1.735 -4.445; H 1.949 -3.652 -6.675; H 0.357 -3.924 -5.947; H 1.804 -3.936 -4.933; H 2.163 -1.504 -5.425; H 0.730 -1.504 -6.450; C -3.860 -0.262 -4.091; C -2.673 -0.942 -3.446; O -1.567 -0.094 -3.444; H -3.634 0.010 -5.123; H -4.126 0.647 -3.548; H -4.726 -0.927 -4.091; H -2.420 -1.861 -3.991; H -2.910 -1.223 -2.414"}}, {"species": "W(OEt)5", "name": "pentaethoxotungsten", "formula": "C10H25O5W", "spin": "doublet", "⟨S²⟩_in_ωB97M-V": 0.753, "starts_relaxed": {"by the learned potential": 68, "by DFT, until clearly higher": 2}, "in_PBE0-D3(BJ)": {"bonds_to_the_centre": [{"ligand": "OEt", "count": 1, "distances_Å": {"W–O": 1.938}, "bond_order": 0.79, "relaxed_force_constant_N_per_m": 326, "ligand's_intrinsic_charge_e": -0.42}, {"ligand": "OEt", "count": 2, "distances_Å": {"W–O": 1.884}, "bond_order": 0.92, "relaxed_force_constant_N_per_m": 387, "ligand's_intrinsic_charge_e": -0.35}, {"ligand": "OEt", "count": 1, "distances_Å": {"W–O": 1.928}, "bond_order": 0.82, "relaxed_force_constant_N_per_m": 345, "ligand's_intrinsic_charge_e": -0.4}, {"ligand": "OEt", "count": 1, "distances_Å": {"W–O": 1.855}, "bond_order": 0.96, "relaxed_force_constant_N_per_m": 414, "ligand's_intrinsic_charge_e": -0.3}], "angles_degrees": {"O–W–O": [87, 88, 93, 95, 119, 122, 171]}, "centre's_charge_e": {"intrinsic": 1.81, "Bader": 2.8}, "centre's_intrinsic_spin_population": 0.89, "dipole_moment_D": 1.22, "highest_filled_level_eV": -4.63, "orbital_gap_eV": 3.37, "zero_point_energy_kJ_per_mol": 925.8, "entropy_at_298_K_J_per_mol_K": 679, "strongest_harmonic_infrared_bands_[cm⁻¹,km/mol]": [[562, 201], [1089, 478], [1123, 332], [3046, 302], [3126, 194]], "atoms_Å": "W 0.000 0.000 0.000; C -1.713 1.649 -3.140; C -0.860 0.426 -2.882; O 0.036 0.656 -1.824; H -1.087 2.518 -3.350; H -2.331 1.866 -2.267; H -2.373 1.484 -3.995; H -0.273 0.185 -3.776; H -1.504 -0.434 -2.664; C -0.224 3.799 -0.076; C 0.946 2.852 -0.192; O 0.698 1.665 0.540; H -0.435 4.028 0.970; H -0.011 4.733 -0.599; H -1.117 3.355 -0.519; H 1.848 3.301 0.236; H 1.141 2.608 -1.238; C 1.886 -0.668 3.055; C 0.532 0.005 2.980; O -0.207 -0.429 1.868; H 2.495 -0.406 2.187; H 2.420 -0.352 3.954; H 1.776 -1.753 3.080; H 0.661 1.093 2.927; H -0.049 -0.221 3.881; C -3.307 0.949 1.366; C -2.861 -0.378 0.798; O -1.868 -0.190 -0.197; H -4.109 0.802 2.093; H -3.674 1.605 0.575; H -2.475 1.444 1.871; H -3.696 -0.889 0.310; H -2.474 -1.021 1.591; C 3.303 -0.956 -1.258; C 2.002 -1.698 -1.448; O 1.107 -1.438 -0.382; H 3.132 0.122 -1.265; H 3.995 -1.196 -2.068; H 3.770 -1.231 -0.312; H 1.525 -1.403 -2.387; H 2.166 -2.778 -1.466"}}], "notes_on_the_results": {"doubts": ["The methods disagree on the spin of [W(OEt)5]2: the singlet is lower in PBE0-D3(BJ) and r²SCAN-D4 and ωB97M(2). Every value is for the triplet."], "remarks": ["The dimer is bridged by 2 OEt."]}, "run_times": ["search over shapes, conformers and spins, with the learned potential OrbMol-v2, 2 runs (41 to 82 atoms): 1,332 to 7,673 s each on 4 vCPUs (AMD EPYC).", "PBE0-D3(BJ) relaxations and vibrations, in the DFT code (82 atoms): 1,296 s on one H200.", "single points in four functionals, with PBE0's charges and bond orders, in the DFT code, 2 runs (82 atoms): 128 to 153 s each on one H200.", "PBE0-D3(BJ) relaxations and vibrations, in the DFT code (41 atoms): 6,740 s on 16 vCPUs (AMD EPYC).", "single points in four functionals, with PBE0's charges and bond orders, in the DFT code (41 atoms): 657 s on 16 vCPUs (AMD EPYC).", "PBE0 single points without and with spin–orbit coupling, in the DFT code (82 atoms): 2,953 s on 32 vCPUs (AMD EPYC).", "PBE0 single points without and with spin–orbit coupling, in the DFT code (41 atoms): 278 s on 16 vCPUs (AMD EPYC)."]}